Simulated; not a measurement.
{"formula": "Sr4Fe3MoO12", "space_group": "Im-3m", "property": "magnetocrystalline anisotropy and orbital moments", "method": {"name": "r²SCAN with spin–orbit coupling, in the projected form, by second variation, without the spins' canting", "program": "dft", "known_error": "Our tests hardly cover such a crystal, and so don't give its error. r²SCAN has no unique form for spins that can tilt. On 60 random magnets with small cells, in the DFT code but with older PAW data and coarser k-meshes, the spin–orbit part in its multicollinear form, which we trust less, differed from the projected form's by a median of 21%, and had the other sign for 6."}, "notes": ["These values belong to the calculated collinear order, which may well not be the real one, and another order would have others.", "The anisotropy is for 0 K, and includes the dipolar energy. We haven't tested the orbital moments against measurements.", "An element's sites are numbered as they come in the structure.", "The remaining notes are on the crystal's structure and ground state.", "In our tests on oxides, the gap in r²SCAN with a U missed measured ones by 0.5 eV on average, and was about as often too wide as too narrow.", "r²SCAN+U can choose the wrong magnetic order, or give one to a crystal that really has none."], "caution": "Some of these results are doubtful; see the notes after them.", "values": {"anisotropy_constant_MJ_per_m3": 0.13, "anisotropy_energy_meV_per_magnetic_atom": 0.063, "easy_axis": "c", "direction_is_clear_of_the_known_error": null, "orbital_moments_μB": {"spins along c": {"Fe": 0.01, "O1": 0.004}, "spins along a": {"Fe": 0.016, "O1": 0.002}}}, "structure": {"cell": {"a": 7.845}, "sites": [["Sr", "8c", 0.25, 0.25, 0.25], ["Fe", "6b", 0, 0.5, 0.5], ["Mo", "2a", 0, 0, 0], ["O", "12d", 0.25, 0, 0.5], ["O", "12e", 0.2415, 0, 0]], "relaxed_in": "r²SCAN+U (U = 2.5 eV on Fe and 2.7 eV on Mo)", "starting_structure": "a calculated one from the Alexandria database"}, "ground_state": {"method": "r²SCAN+U", "program": "dft", "energy_above_hull_meV_per_atom": 14, "magnetic_order": "antiferromagnetic"}, "notes_on_the_results": {"notes": ["In the calculated order, spins are opposed in 1/3 of the Fe–Fe pairs at 3.92 Å and in 2/3 at 5.55 Å. The real crystal's pattern can be another.", "These values may be far off, even in sign, since it is an insulator whose Fe has 4 of one spin's d orbitals, and none of the other's, over 80% full.", "Spin–orbit coupling is added to the collinear state by second variation. In r²SCAN the spin moments within atomic spheres are Fe ±3.77 and ±3.37; O1 ±0.18 and 0.00; O2 ±0.08 μB. This calculation leaves out the U, so its moments and gap differ from the ground state's. Without spin–orbit coupling, and on a rough k-mesh, the gap is about 0.2 eV.", "The easy axis comes out as c. Spins at right angles to it, along a, cost 0.063 meV per magnetic atom more, so K = 0.125 MJ/m³, to within about 0.005 from the k-points and their smearing. In our tests on insulators semilocal functionals have missed by as much as this K, so which direction is easiest is in some doubt. The order has less symmetry than the crystal, and these directions are for one of its domains.", "In meV per magnetic atom, the energy along a less that along c is made of +0.165 from spin–orbit coupling in second variation and −0.102 from the dipolar fields between the atoms (without a sample's shape). Half the change in each element's spin–orbit energy is Sr +0.001, Fe +0.188, Mo −0.004, O −0.017. That splits what two elements cause together equally between them, and would add up to the first part if second order were exact.", "Orbital moments are means over a site's atoms, projected on orthogonalised (Löwdin) atomic orbitals, in second variation, and positive where parallel to the atom's spin.", "The dipolar part is summed over the spin density of the run without spin–orbit coupling. It leaves out each atom's field on itself, taking an atom to be all the points that lie nearest to it. With touching spheres as the atoms, it would be −0.101 meV per magnetic atom, in place of −0.102.", "In its projected form, r²SCAN sees the spin density only along the direction that is being tested, so a tilt of the spins away from that direction has no exchange field. Symmetry lets the spins cant when they lie along some of these directions. The projected form leaves out the energy of that canting, which can exceed the whole anisotropy, and reverse its sign. Second variation in the multicollinear form, which includes canting but can also give an ion a false anisotropy, above all one of spin ½, would make the whole energy along a less that along c +0.197 meV per magnetic atom, in place of +0.063.", "The finest k-mesh has 1,000 points, with a smearing of 0.1 eV. The directions are compared by their free energies at that smearing. The PAW data and the cutoff, of 594 eV, are the defaults of the DFT code.", "The remaining notes are on the crystal's structure and ground state.", "Another structure of this formula, one from the Materials Project in space group P4/mmm, lies 6 meV per atom below the crystal.", "In its magnetic order, a distortion strains the crystal by up to 1.0% and shifts atoms by up to 0.05 Å, which is averaged out in the structure that is given."]}, "run_times": {"this_property": ["r²SCAN single point, 2 runs (40 atoms, spin-polarised): 40 s (32 k-points) and 50 s (5×5×5 k-mesh) on 8 vCPUs (Intel Xeon).", "NumPy and SciPy, dipolar sum over the spin density: 33 s on 8 vCPUs (Intel Xeon).", "r²SCAN single point with force-theorem magnetic anisotropy, continued from the converged state, 2 runs (40 atoms, 5×5×5 k-mesh, 10×10×10 k-mesh for the non-self-consistent bands, spin-polarised): 23 to 34 min each on 8 vCPUs (Intel Xeon).", "Together these used 7.9 vCPU-hours."]}}